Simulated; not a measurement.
{"formula": "Mn3RhIr12", "space_group": "P4/mmm", "property": "relaxed structure and formation energy", "method": {"name": "r²SCAN", "program": "dft", "known_error": "On magnetic metals in our tests, it missed measured formation enthalpies by 0.08 eV per atom and volumes by 2% on average. Its competing phases and elements may have used any of our builds. Put on one zero, their energies agreed within 0.13 meV per atom in nine of ten, but about one magnetic run in fifty ended in another state."}, "notes": ["A learned potential took the relaxation's first steps, and DFT finished it. No distortion of lower symmetry was looked for, except any that an order of spins or orbitals brings, so the crystal may be unstable against one.", "The values with spin–orbit coupling rest on a further run, with no atom moved and the spins started along c. All the others leave it out.", "The hull is built from a list of measured and predicted phases of these elements, in the same method. Most of those were relaxed by a learned potential and then loosely by DFT, which in a few left the potential's cell as it was.", "In our tests the cohesive energies of 22 transition metals missed by 0.4 eV per atom on average, and a compound carries its elements' errors in proportion.", "The states at the Fermi level are averaged over about 0.1 eV.", "A label such as Mn1 counts that element's sites, in the structure's order.", "The formation energy is relative to antiferromagnetic δ-Mn (lower in r²SCAN than its usual form), fcc Rh and fcc Ir.", "Our list of phases has no other structure of this formula, so none was compared.", "r²SCAN can give a metal moments that are too large, or that the real one lacks, and can choose the wrong order."], "structure": {"cell": {"a": 3.82, "c": 15.313}, "sites": [["Mn", "1a", 0, 0, 0], ["Mn", "2g", 0, 0, 0.2501], ["Rh", "1b", 0, 0, 0.5], ["Ir", "1c", 0.5, 0.5, 0], ["Ir", "1d", 0.5, 0.5, 0.5], ["Ir", "2h", 0.5, 0.5, 0.2494], ["Ir", "4i", 0, 0.5, 0.1252], ["Ir", "4i", 0, 0.5, 0.3748]], "relaxed_in": "r²SCAN", "before_relaxation": {"source": "a calculated one from the Alexandria database", "space_group": "P4/mmm", "cell": {"a": 3.833, "c": 15.338}, "sites": [["Mn", "1a", 0, 0, 0], ["Mn", "2g", 0, 0, 0.2489], ["Rh", "1b", 0, 0, 0.5], ["Ir", "1c", 0.5, 0.5, 0], ["Ir", "1d", 0.5, 0.5, 0.5], ["Ir", "2h", 0.5, 0.5, 0.2488], ["Ir", "4i", 0, 0.5, 0.1242], ["Ir", "4i", 0, 0.5, 0.3723]]}}, "values": {"formation_energy_eV_per_atom": -0.173, "energy_above_hull_meV_per_atom": 24, "cohesive_energy_eV_per_atom": 6.46, "band_gap_eV": 0.0, "states_at_fermi_level_per_eV_per_atom": 0.85, "unenhanced_sommerfeld_coefficient_mJ_per_K2_per_mol_of_atoms": 2.0, "density_g_per_cm3": 19.13, "volume_Å3_per_atom": 13.96, "magnetic_order": "antiferromagnetic", "kind_of_order_is_decided_in_this_method": true, "net_moment_μB_per_formula_unit": 0.0, "formation_energy_with_spin_orbit_eV_per_atom": -0.181, "band_gap_with_spin_orbit_eV": 0.0, "states_at_fermi_level_with_spin_orbit_per_eV_per_atom": 0.87, "dimensions_of_bonding": 3, "is_polar": false, "nearest_neighbours_Å": {"Mn–Ir": 2.7, "Rh–Ir": 2.7}, "neighbours": {"Mn1 and Mn2": "12 Ir at 2.70 to 2.71 Å [cuboctahedron]", "Rh": "12 Ir (4 at 2.70 and 8 at 2.71 Å) [cuboctahedron]", "Ir1, Ir3 and Ir4": "4 Mn at 2.70 to 2.71 Å and 8 Ir at 2.70 to 2.71 Å [cuboctahedron]", "Ir2": "4 Rh at 2.70 Å and 8 Ir at 2.71 Å [cuboctahedron]", "Ir5": "2 Mn at 2.70 Å, 8 Ir (4 at 2.70 and 4 at 2.71 Å) and 2 Rh at 2.71 Å [cuboctahedron]"}, "shortest_distances_of_other_pairs_Å": {"Mn–Mn": 3.82, "Rh–Rh": 3.82, "Mn–Rh": 3.83}, "lowest_mixture_of_other_formulas": [{"formula": "MnIr7", "space_group": "Fm-3m", "share_of_atoms": 0.708, "formation_energy_eV_per_atom": -0.144, "structure_is_from": "Alexandria"}, {"formula": "MnIr", "space_group": "P4/mmm", "share_of_atoms": 0.198, "formation_energy_eV_per_atom": -0.471, "structure_is_by_analogy": true}, {"formula": "Rh2Ir", "space_group": "Immm", "share_of_atoms": 0.094, "formation_energy_eV_per_atom": -0.025, "structure_is_from": "Alexandria"}], "energy_above_that_mixture_meV_per_atom": 24}, "run_times": {"relaxation_and_ground_state": ["The learned potential PET-OMat, first guess at the structure, which DFT may not use (16 atoms): 14 s on 4 vCPUs (AMD EPYC).", "r²SCAN single point, 2 runs (16 atoms, spin-polarised): 64 s (36 k-points) and 2.5 min (200 k-points, light settings) on 4 vCPUs (Intel Xeon).", "r²SCAN relaxation, 3 runs (spin-polarised): from 27 s (16 atoms, 196 k-points, 5 steps) to 72 s (32 atoms, 484 k-points, 4 steps) on 16 vCPUs, summing to 2.2 min.", "r²SCAN single point, 3 runs (16 atoms, 200 k-points, spin-polarised, light settings): 22 to 62 s each on 4 vCPUs (Intel Xeon), summing to 1.9 min.", "r²SCAN single point, 13 runs (spin-polarised): from 14 s (16 atoms, 256 k-points, light settings) to 1.9 min (32 atoms, 484 k-points) on 16 vCPUs, summing to 9.3 min.", "r²SCAN single point with band energies (32 atoms, 484 k-points, bands at 77 k-points, spin-polarised): 1.9 min on 16 vCPUs (Intel Xeon).", "r²SCAN single point with density of states (32 atoms, 64 k-points, 512-point k-mesh for the density of states, spin-polarised): 1.9 min on 16 vCPUs (Intel Xeon).", "r²SCAN+SOC single point with density of states (32 atoms, 64 k-points, 512-point k-mesh for the density of states): 5.3 min on 16 vCPUs (Intel Xeon).", "Together these used 5.9 vCPU-hours."]}}